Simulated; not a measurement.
{"formula": "Ti3O3N2", "space_group": "Cmcm", "property": "point defect", "of": {"defect": "interstitial N"}, "method": {"name": "DD-RSH-CAM supercell at one k-point, with the atoms held where r²SCAN left them after a search in PBEsol, and corrected for its size", "program": "VASP 6.6.1, with our DFT code for the band gap and the permittivities, and pydefect 0.10.1 for the correction", "known_error": "This sort of defect wasn't checked systematically, but donors' levels deeper than 0.1 eV were 0.4 eV from measured ones on average, and anion vacancies' 0.2 eV."}, "notes": ["Charges from +3 to −3 were calculated, in a supercell of 80 atoms whose images lie 9.7 Å apart. There, at one mean-value k-point, away from Γ, VASP relaxed 32 defect structures with PBEsol, and then, with r²SCAN, the best at each charge that the defect held. A relaxation stops, often at its first step in the second functional, once it is predicted to gain under 4 meV more in the first or 8 meV in the second, and that gain is counted. One that runs out of steps may have up to 50 meV left. The size correction (after Kumagai and Oba) uses a static permittivity of 22 to 58 by axis.", "The search stops at a charge of +3, though the defect has more electrons to lose. So a level may be missing where the Fermi level is low.", "Only its likeliest places were calculated, so a lower one may have been missed. Only the nearest neighbours are listed, so longer bonds may be left out.", "The remaining notes are on the crystal's structure and ground state.", "The gap in r²SCAN is typically 20 to 30% too narrow, by our tests."], "caution": "Some of these results are doubtful; see the notes after them.", "values": {"host_band_gap_eV": 3.24, "stable_charges": [3, -1], "further_charges_may_be_stable": true, "transition_levels": [{"charges": "+3/-1", "above_valence_band_eV": 1.85, "below_conduction_band_eV": 1.39}]}, "structure": {"cell": {"a": 3.814, "b": 9.749, "c": 9.833}, "sites": [["Ti", "4c", 0, 0.1992, 0.25], ["Ti", "8f", 0, 0.1433, 0.5528], ["O", "4c", 0, 0.7511, 0.25], ["O", "8f", 0, 0.0449, 0.118], ["N", "8f", 0, 0.3071, 0.0772]], "relaxed_in": "r²SCAN", "starting_structure": "a calculated one from the Materials Project"}, "ground_state": {"method": "r²SCAN", "program": "our DFT code", "energy_above_hull_meV_per_atom": 14, "magnetic_order": "none"}, "notes_on_the_results": {"notes": ["VASP then ran DD-RSH-CAM on five of the defect's structures and on the perfect cell, with the atoms held. Those are the states that were stable in r²SCAN or might become so, and the hybrid hasn't tested any other charge. The valence-band top is the perfect cell's highest level, moved by r²SCAN's step from its k-point to the true top, and the gap of 3.2 eV is DD-RSH-CAM's by our DFT code. DD-RSH-CAM's share of exact exchange falls from 100% at short range to 13% at long range, which is the inverse of the crystal's electronic permittivity, and is half way between at 0.3 Å. Where a band edge is made of d levels whose shell isn't full, DD-RSH-CAM's gap can be far too wide: by 1 to 3 eV in the monoxides from MnO to NiO (Liu et al., 2020, J. Phys.: Condens. Matter 32, 015502). In our tests it is 0.7 eV too wide in TiO₂, whose shell is empty, and in LiCoO₂, whose cobalt has no moment, it is 6.5 eV where HSE06 gives 4.2.", "As the Fermi level rises through the gap, the defect's charge goes from +3 to −1. (+3/−1) lies 1.85 eV above the valence-band top and 1.39 eV below the conduction-band bottom. It takes more than one electron at once, but there the charge +2 lies 0.04 eV higher, +1 lies 0.09 eV higher and 0 lies 0.05 eV higher, so near that a negative U isn't shown.", "Counting from the valence-band top, the study from r²SCAN's energies, in HSE06's gap of 2.7 eV, has (+3/−1) at 1.50 eV. That puts (+3/−1) 1.23 eV below HSE06's conduction-band bottom.", "At a charge of −1, it has 1 N at 1.33 Å. At a charge of +3, it has 1 N at 1.13 Å, and one N atom has moved 0.8 Å towards it.", "At a charge of +3, DD-RSH-CAM leaves a force of 2.1 eV/Å, net of any in the perfect cell, on an atom, so that state might gain up to some tenths of an eV by relaxing.", "Another form of this crystal is 4 meV per atom lower, so this one may be unstable to a distortion that this supercell can't hold."]}, "run_times": {"this_property": ["Our DFT code, r²SCAN DFPT permittivity and Born charges with their ground state (16 atoms, 80 k-points, further k-points of its own for the field's response): 17 s on 16 vCPUs (AMD EPYC).", "Our DFT code, RPA@r²SCAN dielectric matrix at one q-point with its ground state (16 atoms, 3 k-points, 762 empty bands, 150 eV screening cutoff): 11 s on 16 vCPUs (AMD EPYC).", "Our DFT code, DD-RSH-CAM single point (16 atoms, 81 k-points): 69 s on 16 vCPUs (AMD EPYC).", "Our DFT code, DD-RSH-CAM's screened stand-in single point with band energies (16 atoms, 81 k-points, bands at 3 k-points): 94 s on 16 vCPUs (AMD EPYC).", "Our DFT code, r²SCAN single point (16 atoms, 48 k-points): 15 s on 4 vCPUs (Intel Xeon).", "Our DFT code, HSE06 single point with band energies (16 atoms, 81 k-points, bands at 3 k-points): 98 s on 16 vCPUs (AMD EPYC).", "Our DFT code, r²SCAN single point with band energies (16 atoms, 108 k-points, bands at 4 k-points): 11 s on 4 vCPUs (AMD EPYC).", "Our DFT code, r²SCAN DFPT Γ-point phonons, permittivity and Born charges with their ground state (16 atoms, 80 k-points, further k-points of its own for the field's response): 36 s on 16 vCPUs (AMD EPYC).", "pydefect, finite-size charge corrections, 38 runs: 2 to 4 s each on 4 vCPUs, summing to 90 s.", "Its runs, timed or not, include those on the perfect crystal, and the semilocal search for the defect's structures."]}}